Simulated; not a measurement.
{"formula": "Yb2RuH6", "space_group": "Fm-3m", "property": "electronic permittivity and Born charges", "method": {"name": "HSE06 perturbation theory, with the ions held, on the structure from r²SCAN", "program": "dft", "known_error": "In our tests of HSE06 on 19 crystals without moments, the electronic permittivity was typically 2% from the measured one, and at worst 35% too low."}, "notes": ["HSE06, or a U, can also open a gap in a crystal that is really a metal, and an insulator's response then doesn't apply to it.", "The indices and the reflectance, at normal incidence, hold well below the gap and above the vibrations, and the polarisability is by Clausius and Mossotti's relation.", "Tensors have x along a and y in the plane of a and b, and a Born tensor is that of the atom at its site's listed position, with a row for each direction of the field.", "The structure's stability wasn't tested in HSE06.", "The remaining notes are on the crystal's structure and ground state.", "r²SCAN binds trivalent Yb too weakly, by about 0.6 eV for each Yb atom beyond its usual error, and divalent YbCl₂ by 0.4, in our tests against measurement."], "caution": "Some of these results are doubtful; see the notes after them.", "values": {"electronic_permittivity": 5.18, "refractive_index": 2.28, "principal_refractive_indices": [2.276, 2.276, 2.276], "birefringence": 0.0, "reflectance_below_the_gap": 0.152, "electronic_polarisability_Å3_per_formula_unit": 12.6, "electronic_permittivity_tensor": [[5.18, 0, 0], [0, 5.18, 0], [0, 0, 5.18]], "born_charges_e": [{"site": "Yb", "mean": 2.21}, {"site": "Ru", "mean": -2.44}, {"site": "H", "mean": -0.33, "tensor": [[-0.83, 0, 0], [0, -0.08, 0], [0, 0, -0.08]]}]}, "structure": {"cell": {"a": 7.127}, "sites": [["Yb", "8c", 0.25, 0.25, 0.25], ["Ru", "4a", 0, 0, 0], ["H", "24e", 0.2407, 0, 0]], "relaxed_in": "r²SCAN", "starting_structure": "a calculated one from the Materials Project"}, "ground_state": {"method": "r²SCAN", "program": "dft", "energy_above_hull_meV_per_atom": 0, "magnetic_order": "none"}, "notes_on_the_results": {"notes": ["The crystal has no gap in r²SCAN, and a separate run found one of 1.62 eV in HSE06. In our tests on eight semiconductors of Ru or Ir, HSE06's gaps were 0.3 eV wider than measured on average, and r²SCAN's were the nearer in six. That gap is without spin–orbit coupling, which could narrow or close it.", "Where the gap without exact exchange is narrow or closed, as it is here, HSE06's electronic permittivity can be far off.", "The remaining notes are on the crystal's structure and ground state.", "r²SCAN puts ytterbium's filled 4f states too high, which often closes a gap. In that functional the crystal's electrons nearly fill whole bands, so the real one may well be a semiconductor."]}, "run_times": {"this_property": ["HSE06 single point (9 atoms, 5×5×5 k-mesh): 10 s on 16 vCPUs (AMD EPYC).", "HSE06 DFPT permittivity and Born charges with their ground state (9 atoms, 5×5×5 k-mesh, 6×6×6 k-mesh for the field's response in a reduced basis, 10×10×10 k-mesh for the sum of the electric susceptibility, 3×3×3 k-mesh for the exact exchange in that response): 2.4 min on 16 vCPUs (Intel Xeon).", "Together these used 42 vCPU-minutes."]}}